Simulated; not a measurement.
{"formula": "SrYAgSe3", "space_group": "Cmcm", "property": "electronic permittivity and Born charges", "method": {"name": "HSE06 perturbation theory, with the ions held, on the structure from r²SCAN+rVV10", "program": "dft", "known_error": "In our tests of HSE06 on 19 crystals without moments, the electronic permittivity was typically 2% from the measured one, and at worst 35% too low."}, "notes": ["The indices and the reflectance, at normal incidence, hold well below the gap and above the vibrations, and the polarisability is by Clausius and Mossotti's relation. A single permittivity is a mean over directions, and the single index and the reflectance follow from the mean electronic permittivity. The principal indices are listed lowest first, and the birefringence is their spread.", "Tensors have x along a and y in the plane of a and b, and a Born tensor is that of the atom at its site's listed position, with a row for each direction of the field. An element's sites are numbered in the structure's order.", "The structure's stability wasn't tested in HSE06.", "The remaining notes are on the crystal's structure and ground state.", "r²SCAN+rVV10 puts Cu's and Ag's filled d levels too high, so such a compound's gap is typically 0.6 to 1.1 eV too narrow, and can close."], "caution": "Some of these results are doubtful; see the notes after them.", "structure": {"cell": {"a": 4.163, "b": 13.716, "c": 10.627}, "sites": [["Ag", "4c", 0, 0.4723, 0.25], ["Sr", "4c", 0, 0.7547, 0.25], ["Y", "4a", 0, 0, 0], ["Se", "4c", 0, 0.0892, 0.25], ["Se", "8f", 0, 0.3584, 0.0548]], "relaxed_in": "r²SCAN+rVV10", "starting_structure": "a calculated one, made by putting other elements into a structure from the Materials Project or the Crystallography Open Database and relaxing it with the learned potential PET-OMat"}, "values": {"electronic_permittivity": 6.39, "refractive_index": 2.53, "principal_refractive_indices": [2.459, 2.551, 2.57], "birefringence": 0.111, "reflectance_below_the_gap": 0.187, "electronic_polarisability_Å3_per_formula_unit": 23.3, "electronic_permittivity_tensor": [[6.6, 0, 0], [0, 6.04, 0], [0, 0, 6.51]], "born_charges_e": [{"site": "Ag", "mean": 0.57, "tensor": [[0.58, 0, 0], [0, 0.6, 0], [0, 0, 0.52]]}, {"site": "Sr", "mean": 2.86, "tensor": [[2.63, 0, 0], [0, 3.32, 0], [0, 0, 2.63]]}, {"site": "Y", "mean": 3.66, "tensor": [[4.33, 0, 0], [0, 2.56, -0.13], [0, -0.05, 4.09]]}, {"site": "Se1", "mean": -2.37, "tensor": [[-2.16, 0, 0], [0, -2.09, 0], [0, 0, -2.85]]}, {"site": "Se2", "mean": -2.36, "tensor": [[-2.69, 0, 0], [0, -2.19, 0.23], [0, 0.3, -2.19]]}]}, "ground_state": {"method": "r²SCAN+rVV10", "program": "dft", "energy_above_hull_meV_per_atom": 9, "magnetic_order": "none"}, "notes_on_the_results": {"notes": ["Those differ slightly, which adds to the error of any difference between the runs, and can by itself fail a check.", "The field's k-mesh was a little too coarse. So HSE06's response is corrected by two thirds of the change that r²SCAN shows from that mesh to a converged one, since HSE06's electronic permittivity changed by about that share in our tests. Uncorrected, the mean electronic permittivity is 6.26.", "The remaining notes are on the crystal's structure and ground state.", "The crystal lies 9 meV per atom above another structure of this formula, one from Alexandria in space group P2_1/m."]}, "run_times": {"this_property": ["HSE06 single point (12 atoms, 20 k-points): 27 s on 16 vCPUs (Intel Xeon).", "HSE06 DFPT permittivity and Born charges with their ground state (12 atoms, 20 k-points): 16 min on 16 vCPUs (Intel Xeon).", "r²SCAN DFPT permittivity and Born charges with their ground state (12 atoms, 20 k-points): 5.8 min on 4 vCPUs (Intel Xeon).", "r²SCAN DFPT permittivity and Born charges with their ground state (12 atoms, 81 k-points, further k-points of its own for the field's response): 51 s on 16 vCPUs (AMD EPYC).", "Together these used 5.0 vCPU-hours."]}}